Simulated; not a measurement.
{"formula": "GaNb4Se4S4", "space_group": "F-43m", "property": "Bader charges", "method": {"name": "r²SCAN, with Bader's analysis of the density", "program": "our DFT code", "known_error": "In our tests on over 100 crystals, our DFT code's and VASP's mean charges of an element differed by 0.01 e in the median, and by about 0.3 e at most, in perchlorates, where our DFT code's match a calculation with all the electrons."}, "notes": ["A Bader charge is not an oxidation state: in a salt it's usually smaller, and in an alloy it also counts how the atoms share the space.", "Our own script averages the atoms' charges, and gives any maximum of the density on a bond between two like atoms of a non-metal or metalloid to those atoms.", "Electrons between the atoms, as in an electride, count as an atom's unless the density has a maximum there."], "caution": "The crystal's structure or ground state is in some doubt; see the notes after the results.", "values": {"mean_charges_e": {"Ga": 1.1, "Nb": 1.58, "Se": -0.9, "S": -0.95}, "mean_basin_volumes_Å3": {"Ga": 14.6, "Nb": 13.5, "Se": 27.2, "S": 25.3}}, "structure": {"cell": {"a": 10.371}, "sites": [["Ga", "4a", 0, 0, 0], ["Nb", "16e", 0.3985, 0.3985, 0.3985], ["Se", "16e", 0.1339, 0.1339, 0.1339], ["S", "16e", 0.6282, 0.6282, 0.6282]], "relaxed_in": "r²SCAN", "starting_structure": "a calculated one from the Open Quantum Materials Database"}, "ground_state": {"method": "r²SCAN", "program": "our DFT code", "energy_above_hull_meV_per_atom": 18, "magnetic_order": "ferromagnetic", "kind_of_order_is_decided_in_this_method": false}, "notes_on_the_results": {"notes": ["The remaining notes are on the crystal's structure and ground state.", "The magnetic order is undecided, since the lowest states are too close to rank with confidence. DFT often gives a metal weak moments that the real one lacks, so this one's may not be real.", "The ground state's Fermi level lies about 0.3 eV above a gap of about 0.3 eV, with 1 electron between them for every 13 atoms."]}, "run_times": {"this_property": ["Our DFT code, r²SCAN single point with Bader charges (13 atoms, 7×7×7 k-mesh, spin-polarised): 82 s on 4 vCPUs (AMD EPYC)."]}}